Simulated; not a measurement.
{"formula": "CrTi4Se8", "space_group": "R-3m", "property": "magnetic ground state among collinear orders", "method": {"name": "r²SCAN", "program": "dft", "known_error": "On metals of V to Ni other than oxides and halides in our tests, it told rightly whether a magnet has a net moment or is an antiferromagnet in 82 of 96, made strong magnets' net moments 14% too large on average, and gave moments to 13 of 22 that have no magnetic order. Its competing phases and elements may have used any of our builds. Put on one zero, their energies agreed within 0.13 meV per atom in nine of ten, but about one magnetic run in fifty ended in another state."}, "notes": ["The moments are spins alone, and a site's is that within a sphere whose radius is about 0.4 of its atom's shortest bond.", "A label such as Ti1 counts that element's sites, in the structure's order.", "The polarisation is averaged over about 0.1 eV.", "Moments that are too large can reverse the polarisation's sign, as they do in iron.", "In our tests r²SCAN made most magnetic metals' net moments too large, a few by over half. A weak moment can be several times too large, and even a large one may not be real.", "Without a U, r²SCAN can turn an insulating sulfide or selenide with moments into a metal, as r²SCAN did GaV₄S₈ in our tests, though most such metals had no gap in HSE06 either."], "caution": "Some of these results are doubtful; see the notes after them.", "structure": {"cell": {"a": 7.179, "c": 19.136}, "sites": [["Cr", "3a", 0, 0, 0], ["Ti", "3b", 0, 0, 0.5], ["Ti", "9d", 0.5, 0, 0.5], ["Se", "6c", 0, 0, 0.2452], ["Se", "18h", 0.1674, 0.8326, 0.5807]], "relaxed_in": "r²SCAN", "starting_structure": "a calculated one from the Alexandria database"}, "values": {"magnetic_order": "ferromagnetic", "kind_of_order_is_decided_in_this_method": true, "net_moment_μB_per_formula_unit": 5.74, "magnetisation_T": 0.23, "site_moments_μB": {"Cr": 3.6, "Ti1": 0.65, "Ti2": 0.36, "Se1": -0.04, "Se2": -0.05}, "spin_polarisation_at_fermi_level_percent": 64, "list_of_orders": [{"order": "parallel spins", "energy_meV_per_magnetic_atom": 0}, {"order": "spins opposed in none of the Ti1–Ti2 pairs at 3.59 Å, 1/4 of the Cr–Ti2 pairs at 3.80 Å and 1/4 of the Cr–Ti1 pairs at 5.23 Å", "energy_meV_per_magnetic_atom": 7.7}, {"order": "spins opposed in all of the Cr–Ti1 pairs at 5.23 Å (0.3 μB on only 1/4 of the Ti)", "energy_meV_per_magnetic_atom": 12.3}]}, "ground_state": {"method": "r²SCAN", "program": "dft", "energy_above_hull_meV_per_atom": 50}, "notes_on_the_results": {"notes": ["By their coarse meshes of k-points, the list's energies can be several meV off.", "The crystal lies 50 meV per atom above another structure of this formula, one from OQMD in space group C2/m.", "The pairs that Se bridges at over 140° are Cr–Se–Ti at 5.23 Å (178°).", "This is the lowest state found from 11 collinear starts. The list's distances and energies, per Cr or Ti atom, are from rougher runs with fewer k-points, on the structure relaxed from parallel spins. An order that turns over less often, as with two layers up and two down, or unevenly, as with one spin in four, lies closer to parallel spins, at +5.0 meV per Cr or Ti atom with the full k-points, but isn't counted as the best other state. The list leaves out further states, from +13.9 up.", "It isn't a half-metal: the minority spin has a gap of 0.07 eV, but the Fermi level lies 0.26 eV above it."]}}